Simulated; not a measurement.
{"formula": "PdAuS2", "space_group": "R-3m", "property": "band gap", "method": {"name": "HSE06, without phonons or spin–orbit coupling", "program": "dft", "known_error": "In our tests HSE06 left no gap in two magnets that are measured to have one of about 1 eV or more."}, "notes": ["The calculation keeps the crystal's symmetry, so it could miss a gap that needs orbitals or charges to order, or atoms to pair.", "Spin–orbit coupling, which is left out, can open a gap in a partly filled 4d or 5d shell."], "caution": "The crystal's structure or ground state is in some doubt; see the notes after the results.", "values": {"band_gap_eV": 0.0, "sizes_of_the_largest_moments_within_atomic_spheres_μB": {"Pd": 0.5}}, "structure": {"cell": {"a": 3.63, "c": 21.135}, "sites": [["Pd", "3a", 0, 0, 0], ["Au", "3b", 0, 0, 0.5], ["S", "6c", 0, 0, 0.392]], "relaxed_in": "r²SCAN", "starting_structure": "a calculated one from the Alexandria database"}, "ground_state": {"method": "r²SCAN", "program": "dft", "energy_above_hull_meV_per_atom": 93, "band_gap_eV": 0.0, "band_gap_with_spin_orbit_eV": 0.0, "magnetic_order": "antiferromagnetic", "kind_of_order_is_decided_in_this_method": false}, "notes_on_the_results": {"notes": ["The remaining notes are on the crystal's structure and ground state.", "The magnetic order is undecided, since the lowest states are too close to rank with confidence. Only some starts reach its moments, and DFT often gives such a metal moments that the real one lacks, so this one's may not be real."]}, "run_times": {"this_property": ["HSE06 single point with band energies (8 atoms, 121 k-points, bands at 6 k-points, spin-polarised): 45 s on 16 vCPUs (AMD EPYC).", "PBEsol+U single point (8 atoms, 16 k-points, spin-polarised): 5 s on 4 vCPUs (AMD EPYC).", "HSE06 single point (8 atoms, 121 k-points, spin-polarised): 42 s on 16 vCPUs (AMD EPYC).", "Together these used 24 vCPU-minutes."]}}